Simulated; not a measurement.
{"formula": "Hf2Co5GaB2", "space_group": "P4/mbm", "property": "magnetic ground state among collinear orders", "method": {"name": "r²SCAN", "program": "dft", "known_error": "On metals of V to Ni other than oxides and halides in our tests, it told rightly whether a magnet has a net moment or is an antiferromagnet in 82 of 96, made strong magnets' net moments 14% too large on average, and gave moments to 13 of 22 that have no magnetic order. Its competing phases and elements may have used any of our builds. Put on one zero, their energies agreed within 0.13 meV per atom in nine of ten, but about one magnetic run in fifty ended in another state."}, "notes": ["The moments are spins alone, and a site's is that within a sphere whose radius is about 0.4 of its atom's shortest bond.", "A label such as Co1 counts that element's sites, in the structure's order.", "The values with spin–orbit coupling rest on a further run, with no atom moved and the spins started along c. All the others leave it out.", "r²SCAN puts the magnetic metals Cr, Fe and Co too low in energy beside many of their compounds, so one that has been made can seem unstable, most of all where that element is among its competing phases.", "Plain r²SCAN's moments in the antiferromagnetic metals that we tested were about right where the measured ones are large, but 1 to 2 μB too high where those are about 2 μB or less. Plain r²SCAN also gives moments, small or large, to many metals that have no magnetic order."], "values": {"magnetic_order": "antiferromagnetic", "kind_of_order_is_decided_in_this_method": false, "net_moment_μB_per_formula_unit": 0.0, "site_moments_μB": {"Co1": [0.23, -0.23], "Co2": [0.45, -0.45]}, "with_spin_orbit": {"sizes_of_spin_moments_μB": {"Co": {"from": 0.26, "to": 0.45}}}, "without_it_on_the_same_k_points": {"sizes_of_spin_moments_μB": {"Co": {"from": 0.26, "to": 0.45}}}}, "structure": {"cell": {"a": 8.613, "c": 3.034}, "sites": [["Hf", "4g", 0.1769, 0.6769, 0], ["Co", "2c", 0, 0.5, 0.5], ["Co", "8j", 0.0684, 0.223, 0.5], ["Ga", "2a", 0, 0, 0], ["B", "4g", 0.381, 0.881, 0]], "relaxed_in": "r²SCAN", "starting_structure": "a calculated one from the Alexandria database"}, "ground_state": {"method": "r²SCAN", "program": "dft", "energy_above_hull_meV_per_atom": 2}, "notes_on_the_results": {"notes": ["The magnetic order is undecided, since the lowest states are too close to rank with confidence. The values are for one of them. Spins are parallel out to 2.84 Å, and opposed in all of the Co1–Co1 pairs at 3.03 Å and in all of the Co2–Co2 pairs at 3.03 Å. The spins form alternating (001) layers, 3.0 Å apart. DFT often gives a metal weak moments that the real one lacks, so this one's may not be real.", "This is the lowest state found from 11 collinear starts. With the two compared states relaxed and with the full k-points, this state lies 2.3 meV per Co below the state without moments."]}}